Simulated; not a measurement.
{"formula": "CrN", "space_group": "P-6m2", "property": "relaxed structure and formation energy", "method": {"name": "r²SCAN", "program": "dft", "known_error": "On magnetic metals in our tests, it missed measured formation enthalpies by 0.08 eV per atom and volumes by 2% on average. Its competing phases and elements may have used any of our builds. Put on one zero, their energies agreed within 0.13 meV per atom in nine of ten, but about one magnetic run in fifty ended in another state."}, "notes": ["The hull is built from a list of measured and predicted phases of these elements, in the same method. Most of those were relaxed by a learned potential and then loosely by DFT, which in a few left the potential's cell as it was.", "In our tests the cohesive energies of 22 transition metals missed by 0.4 eV per atom on average, and a compound carries its elements' errors in proportion.", "The states at the Fermi level are averaged over about 0.1 eV.", "The formation energy is relative to antiferromagnetic bcc Cr and N₂ molecules.", "The relaxed crystal is itself among the listed phases, one from the Materials Project.", "r²SCAN can give a metal moments that are too large, or that the real one lacks, and can choose the wrong order."], "caution": "Some of these results are doubtful; see the notes after them.", "values": {"formation_energy_eV_per_atom": -0.529, "energy_above_hull_meV_per_atom": 333, "cohesive_energy_eV_per_atom": 4.67, "band_gap_eV": 0.0, "states_at_fermi_level_per_eV_per_atom": 0.37, "unenhanced_sommerfeld_coefficient_mJ_per_K2_per_mol_of_atoms": 0.86, "density_g_per_cm3": 6.46, "volume_Å3_per_atom": 8.49, "magnetic_order": "antiferromagnetic", "kind_of_order_is_decided_in_this_method": true, "net_moment_μB_per_formula_unit": 0.0, "dimensions_of_bonding": 3, "is_polar": false, "nearest_neighbours_Å": {"Cr–N": 2.05}, "neighbours": {"Cr": "6 N at 2.05 Å and 8 Cr (2 at 2.60 and 6 at 2.75 Å) [CrN₆ trigonal prism]", "N": "6 Cr at 2.05 Å"}, "lowest_mixture_of_other_formulas": [{"formula": "Cr3N4", "space_group": "Fd-3m", "share_of_atoms": 0.583, "formation_energy_eV_per_atom": -0.506, "structure_is_from": "the Materials Project"}, {"formula": "Cr3N2", "space_group": "I4/mmm", "share_of_atoms": 0.417, "formation_energy_eV_per_atom": -0.607, "structure_is_from": "the Materials Project"}], "energy_above_that_mixture_meV_per_atom": 19}, "measured": ["Measured on CrN (NaCl type, Fm-3m): cohesive energy 5.14 eV per atom.", "Measured on CrN (rock-salt, Fm-3m): cohesive energy 5.15 eV per atom.", "Measured on CrN (fcc, Fm-3m): density 6.14 g/cm³.", "Measured on CrN (cubic, Fm-3m): density 6.14 g/cm³ (theoretical).", "Measured on CrN (rock salt (B1), Fm-3m): formation enthalpy -28.2 kcal/mol (298 K).", "Measured on CrN (Fm-3m): formation enthalpy -117.88 kJ/mol (298 K).", "Measured on CrN (rock salt (B1), Fm-3m): formation enthalpy -28.2 kcal/mol, or -0.611 eV/atom (298 K).", "Measured on CrN (Fm-3m): volume 8.92 Å³/atom (diffraction)."], "structure": {"cell": {"a": 2.745, "c": 2.6}, "sites": [["Cr", "1a", 0, 0, 0], ["N", "1d", "1/3", "2/3", 0.5]], "relaxed_in": "r²SCAN", "before_relaxation": {"source": "a calculated one from the Alexandria database", "space_group": "P-6m2", "cell": {"a": 2.68, "c": 2.603}, "sites": [["Cr", "1a", 0, 0, 0], ["N", "1d", "1/3", "2/3", 0.5]]}}, "notes_on_the_results": {"notes": ["A learned potential took the relaxation's first steps, and DFT finished it. Its relaxation looked for no distortion of lower symmetry, except any that an order of spins or orbitals brings. A separate calculation of its harmonic phonons, in the same method, gave an imaginary mode. That may mean that the crystal would distort at 0 K, but in a metal or a magnet it can also be only an error of that calculation. These values are for the structure as given.", "Through its 6 N, Cr shares faces with 2 Cr, edges with 6 Cr, and corners with 12 Cr (Cr–N–Cr 135°).", "The crystal lies 333 meV per atom above another structure of this formula, a measured one (COD 9016422) in space group Fm-3m. That structure has a formation energy of −0.862 eV per atom and 8.9 Å³ per atom, and is listed with 2 atoms in its primitive cell. On its own mesh of k-points, that structure's gap is 0.3 eV in r²SCAN (a full calculation may find another magnetic order, and a gap that differs by about 1 eV).", "In its magnetic order, a distortion strains the crystal by up to 0.8% and shifts atoms by up to 0.05 Å, which is averaged out in the structure that is given."]}, "run_times": {"relaxation_and_ground_state": ["The learned potential PET-OMat, first guess at the structure, which DFT may not use (2 atoms): 8 s on 4 vCPUs (Intel Xeon).", "r²SCAN single point, 26 runs: from 4 s (2 atoms, 9×9×9 k-mesh, spin-polarised) to 17 s (4 atoms, 2,916 k-points, spin-polarised, light settings) on 4 vCPUs (AMD EPYC), summing to 3.9 min.", "r²SCAN single point, 7 runs (8 atoms, spin-polarised): from 8 s (1,372 k-points) to 15 s (2,000 k-points, light settings) on 16 vCPUs (AMD EPYC), summing to 72 s.", "r²SCAN relaxation, 5 runs (2 atoms, spin-polarised): from 14 s (19×19×19 k-mesh, 6 steps) to 21 s (6,156 k-points, 8 steps) on 4 vCPUs (AMD EPYC), summing to 91 s.", "r²SCAN relaxation, 8 runs (spin-polarised): from 8 s (4 atoms, 1,215 k-points, 9 steps) to 17 s (4 atoms, 6,144 k-points, 7 steps) on 16 vCPUs (AMD EPYC), summing to 1.7 min.", "r²SCAN single point with band energies (8 atoms, 1,372 k-points, bands at 512 k-points, spin-polarised): 21 s on 16 vCPUs (AMD EPYC).", "Together these used 74 vCPU-minutes."]}}